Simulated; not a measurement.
{"formula": "CuInP2S6", "space_group": "Cc", "property": "one free layer's structure and bands, and the energy to peel it off the crystal", "method": {"name": "r²SCAN+rVV10, with HSE06 for the gap that is marked so", "program": "dft", "known_error": "In our tests its exfoliation energies lay within the wide scatter of measurements for three crystals and 35% under the one measurement for a fourth, the gaps of 11 monolayers were on average a fifth narrower than tunnelling spectra give on a substrate (which itself narrows them), and the ionisation energies of three dichalcogenides were within 0.15 eV of the usual values on a substrate, so that with the narrow gaps their affinities came out 0.4 to 0.6 eV too large, while wide-gap BN's ionisation energy was 1.5 eV too small. Those tests were all without HSE06."}, "notes": ["A layer's two faces differ, and the crystal's layers all point one way, so the free layer's energy includes that of the field across it, which the crystal lacks.", "The layer is polar, so its ionisation energies and affinities are for its lower face and then its upper one, by the heights in its structure.", "The layer's values leave out spin–orbit coupling.", "The layer was relaxed with about 14 Å of vacuum between its images, keeping its symmetry, and wasn't tested for distortions or unstable vibrations. Its cell is converged to about 0.3% by its stress, with any steps made between relaxations in fixed cells.", "The space group and the ground state are the bulk crystal's, as are the sizes of the errors in the later notes, though their warnings about the method hold for the layer too.", "The remaining notes are on the crystal's structure and ground state.", "r²SCAN+rVV10 puts Cu's and Ag's filled d levels too high, so such a compound's gap is typically 0.6 to 1.1 eV too narrow, and can close."], "caution": "Some of these results are doubtful; see the notes after them.", "structure": {"free_layer": {"layer_group_in_its_standard_setting": "p3", "cell": {"a": 6.092, "b": 6.092, "gamma": 120.0}, "columns": ["element", "x", "y", "height_Å"], "atoms": [["Cu", 0.3333, 0.6667, -1.357], ["In", 0.6667, 0.3333, 0.242], ["P", 0.0, 0.0, -1.073], ["P", 0.0, 0.0, 1.157], ["S", 0.3346, 0.027, -1.678], ["S", 0.6924, 0.6654, -1.678], ["S", 0.973, 0.3076, -1.678], ["S", 0.0158, 0.6883, 1.678], ["S", 0.3117, 0.3275, 1.678], ["S", 0.6725, 0.9842, 1.678]], "relaxed_in": "r²SCAN+rVV10"}, "bulk_crystal": {"cell": {"a": 6.092, "b": 10.552, "c": 13.259, "beta": 98.86}, "sites": [["Cu", "4a", 0, 0.0852, 0], ["In", "4a", 0.0405, 0.2483, 0.6358], ["P", "4a", 0.0101, 0.418, 0.0356], ["P", "4a", 0.0626, 0.4172, 0.206], ["S", "4a", 0.1343, 0.4137, 0.4914], ["S", "4a", 0.1741, 0.0971, 0.4891], ["S", "4a", 0.1786, 0.2659, 0.9888], ["S", "4a", 0.396, 0.4245, 0.2485], ["S", "4a", 0.4016, 0.073, 0.2442], ["S", "4a", 0.4282, 0.2469, 0.7451]], "relaxed_in": "r²SCAN+rVV10", "starting_structure": "a calculated one from the Open Quantum Materials Database"}}, "values": {"exfoliation_energy_meV_per_Å2": 18.0, "exfoliation_energy_meV_per_atom": 58, "layer_band_gap_eV": 2.07, "layer_gap_is_direct": true, "layer_valence_top_at": "Γ", "layer_conduction_bottom_at": "Γ", "layer_band_gap_hse06_eV": 2.84, "layer_ionisation_energy_eV": [6.0, 6.49], "layer_electron_affinity_eV": [3.93, 4.41], "layer_step_in_vacuum_level_eV": 0.49, "layer_magnetic_order": "none", "layer_thickness_between_outermost_nuclei_Å": 3.36, "layer_strain_when_freed_percent": 0.0, "layer_spacing_in_the_crystal_Å": 6.55, "shortest_contact_between_layers_Å": 3.3}, "ground_state": {"method": "r²SCAN+rVV10", "program": "dft", "energy_above_hull_meV_per_atom": 1, "magnetic_order": "none"}, "notes_on_the_results": {"notes": ["Where the edges lie is less sure than the gap, since other valleys may come close.", "In HSE06, by the DFT code, at the same positions and without spin–orbit coupling or a dipole correction, the layer's gap is 2.84 eV, direct or nearly so. The crystal's gap in HSE06 is 2.68 eV.", "The shortest contact between the crystal's layers is Cu–S, which may be partly a chemical bond, unlike those in the van der Waals crystals of our tests."]}, "run_times": {"this_property": ["r²SCAN+rVV10 single point, 9 runs (20 atoms, 48 k-points): 11 to 19 s each on 16 vCPUs (AMD EPYC), summing to 2.2 min.", "r²SCAN+rVV10 single point, 2 runs (10 atoms, 16 k-points, cell with vacuum): 12 to 17 s each on 4 vCPUs (AMD EPYC).", "r²SCAN+rVV10 relaxation in a fixed cell, 4 runs (10 atoms, 16 k-points, cell with vacuum): from 9 s (5 steps) to 13 s (6 steps) on 16 vCPUs (AMD EPYC), summing to 44 s.", "r²SCAN+rVV10 single point with band energies, 2 runs (10 atoms, 16 k-points, cell with vacuum): 20 s (bands at 17 k-points) and 23 s (bands at 20 k-points) on 4 vCPUs (AMD EPYC).", "HSE06 single point with band energies (10 atoms, 32 k-points, bands at 2 k-points, cell with vacuum): 35 s on 32 vCPUs (AMD EPYC).", "HSE06 single point with band energies (20 atoms, 30 k-points, bands at 2 k-points): 63 s on 16 vCPUs (Intel Xeon).", "Together these used 87 vCPU-minutes."]}}